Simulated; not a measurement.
{"formula": "K3Tm(PO4)2", "space_group": "P2_1/m", "property": "dielectric response", "method": {"name": "r²SCAN perturbation theory, at 0 K", "program": "our DFT code", "known_error": "In our tests against measurements, in r²SCAN, electronic permittivities of main-group and closed-shell compounds were typically 4% too high (65 crystals), and static ones under 20 were 4% off (85, mostly measured at room temperature); in oxides with 4f in the core, three electronic ones were within 7% and four static ones under 30 were 1 to 22% off."}, "notes": ["The indices and the reflectance, at normal incidence, hold well below the gap and above the vibrations, and the polarisability is by Clausius and Mossotti's relation. A single permittivity is a mean over directions, and the single index and the reflectance follow from the mean electronic permittivity. The principal indices are listed lowest first, and the birefringence is their spread.", "Tensors have x along a and y in the plane of a and b, and a Born tensor is that of the atom at its site's listed position, with a row for each direction of the field. An element's sites are numbered in the structure's order.", "The listed frequencies are harmonic, at Γ and transverse, with each degenerate set given once. Stability away from Γ wasn't calculated.", "The remaining notes are on the crystal's structure and ground state.", "Tm is calculated as trivalent, with its 4f electrons held in the core, so their moment and levels are left out. Its PAW file is pslibrary's, regenerated with an added f projector that was set by agreement with VASP.", "Tm's empty 4f level may really lie below the conduction band, and narrow the gap.", "The gap in r²SCAN is usually too narrow, unless a real 4f level lies inside it."], "structure": {"cell": {"a": 7.355, "b": 5.594, "c": 9.275, "beta": 90.83}, "sites": [["K", "2e", 0.0033, 0.25, 0.1913], ["K", "2e", 0.2964, 0.25, 0.9199], ["K", "2e", 0.865, 0.25, 0.5869], ["Tm", "2e", 0.5073, 0.25, 0.2877], ["P", "2e", 0.3177, 0.25, 0.5725], ["P", "2e", 0.726, 0.25, 0.9083], ["O", "2e", 0.2152, 0.25, 0.4257], ["O", "2e", 0.52, 0.25, 0.535], ["O", "2e", 0.6674, 0.25, 0.0677], ["O", "2e", 0.9327, 0.25, 0.8964], ["O", "4f", 0.2685, 0.0252, 0.6613], ["O", "4f", 0.3522, 0.525, 0.168]], "relaxed_in": "r²SCAN", "starting_structure": "a calculated one from the Materials Project"}, "values": {"static_permittivity": 8.67, "electronic_permittivity": 2.69, "ionic_permittivity": 5.98, "refractive_index": 1.64, "principal_refractive_indices": [1.615, 1.649, 1.656], "birefringence": 0.041, "reflectance_below_the_gap": 0.059, "electronic_polarisability_Å3_per_formula_unit": 16.4, "static_permittivity_tensor": [[7.05, 0, -0.95], [0, 9.97, 0], [-0.95, 0, 8.98]], "electronic_permittivity_tensor": [[2.61, 0, 0.02], [0, 2.72, 0], [0.02, 0, 2.74]], "born_charges_e": [{"site": "K1", "mean": 1.24, "tensor": [[1.36, 0, 0.1], [0, 1.16, 0], [0.08, 0, 1.2]]}, {"site": "K2", "mean": 1.18, "tensor": [[1.17, 0, 0.01], [0, 1.17, 0], [0.03, 0, 1.2]]}, {"site": "K3", "mean": 1.21, "tensor": [[1.36, 0, 0.04], [0, 1.14, 0], [0.03, 0, 1.13]]}, {"site": "Tm", "mean": 3.88, "tensor": [[3.16, 0, 0.05], [0, 4.15, 0], [0.2, 0, 4.32]]}, {"site": "P1", "mean": 3.18, "tensor": [[2.61, 0, 0.02], [0, 3.51, 0], [-0.32, 0, 3.41]]}, {"site": "P2", "mean": 3.53, "tensor": [[3.33, 0, 0.01], [0, 3.63, 0], [0.09, 0, 3.63]]}, {"site": "O1", "mean": -1.67, "tensor": [[-1.6, 0, -0.32], [0, -1.26, 0], [-0.17, 0, -2.14]]}, {"site": "O2", "mean": -1.65, "tensor": [[-1.82, 0, 0.23], [0, -1.32, 0], [0.31, 0, -1.8]]}, {"site": "O3", "mean": -1.86, "tensor": [[-1.44, 0, 0.51], [0, -1.32, 0], [0.56, 0, -2.81]]}, {"site": "O4", "mean": -1.66, "tensor": [[-2.36, 0, 0.01], [0, -1.28, 0], [-0.01, 0, -1.34]]}, {"site": "O5", "mean": -1.77, "tensor": [[-1.38, 0.06, 0.05], [0.09, -2.3, 0.57], [0.02, 0.6, -1.64]]}, {"site": "O6", "mean": -1.92, "tensor": [[-1.51, 0.55, -0.38], [0.67, -2.5, 0.79], [-0.42, 0.72, -1.76]]}], "infrared_active_frequencies_cm-1": [80, 98, 99, 109, 116, 125, 131, 141, 155, 158, 179, 183, 190, 196, 198, 203, 218, 234, 243, 251, 258, 390, 399, 409, 467, 534, 541, 568, 580, 587, 601, 934, 967, 984, 992, 1012, 1060, 1071, 1115], "permittivity_that_each_adds": [0.28, 0.14, 0.5, 0.17, 0.23, 0.06, 0.29, 0.22, 0.87, 0.02, 0.01, 0.24, 0.36, 0.14, 0.57, 0.1, 0.7, 0.23, 0.03, 0.02, 0.12, 0.01, 0.01, 0.0, 0.0, 0.03, 0.03, 0.05, 0.02, 0.03, 0.04, 0.01, 0.01, 0.12, 0.07, 0.16, 0.08, 0.03, 0.0], "other_optical_frequencies_cm-1": [77, 90, 95, 103, 104, 114, 120, 128, 129, 143, 153, 158, 164, 175, 182, 190, 200, 202, 205, 220, 226, 232, 263, 269, 415, 415, 427, 454, 554, 560, 569, 577, 585, 611, 938, 973, 984, 993, 998, 1034, 1070, 1101], "highest_polar_longitudinal_frequency_cm-1": 1136}, "ground_state": {"method": "r²SCAN", "program": "our DFT code", "energy_above_hull_meV_per_atom": 0, "magnetic_order_without_4f_moments": "none"}, "notes_on_the_results": {"notes": ["Of the 5.98 that the ions add to the mean permittivity, 0.87 comes from the vibration at 155 cm⁻¹ (kinetic energy 49% K, 28% O and 13% Tm), 0.70 from that at 218 cm⁻¹ (44% O, 24% K, 19% Tm and 13% P) and 0.57 from that at 198 cm⁻¹ (75% O and 16% Tm). The lowest vibration that adds 0.1 or more is at 80 cm⁻¹ (59% O, 17% K and 15% Tm), and adds 0.28. The polar vibrations' mean frequency, weighted by what each adds and taken over inverse squares, is 149 cm⁻¹.", "The lowest optical vibration's kinetic energy is 46% Tm, 30% O and 19% K, and the highest one's 59% O and 41% P.", "The structure's symmetry forbids piezoelectricity."]}, "run_times": {"this_property": ["Our DFT code, r²SCAN DFPT Γ-point phonons, permittivity and Born charges with their ground state (28 atoms, 24 k-points): 16 min on 16 vCPUs (Intel Xeon)."]}}